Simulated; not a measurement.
{"formula": "Pd2HfAl", "space_group": "Fm-3m", "property": "sound speeds, the Debye temperature, and rough estimates of the thermal conductivity", "method": {"name": "Christoffel's equation for sound, starting from the crystal as relaxed in revTPSS", "program": "VASP 6.6.1", "run_in": "revTPSS", "by_quantity": ["Debye temperature, longitudinal speed of sound, transverse speed of sound: revTPSS, from the elastic constants"], "in_general": "The elastic constants, from strained cells in the ground state's own method, give the speeds and the Debye temperature. Cahill's model gives the conductivity of a glass, and Slack's formula a rough one for the crystal, with no scattering calculated and the anharmonicity guessed from Poisson's ratio. In our test on 51 measured crystals, with r²SCAN's elastic constants, Slack's was typically off by a factor of 2.6, either way. The ground state's own program gives the stresses. Our own scripts fit the elastic constants to them, and apply the published formulas."}, "caution": "Some of these results are doubtful; see the notes after them.", "values": {"longitudinal_sound_speed_of_a_polycrystal_in_km/s": 4.41, "shear_sound_speed_of_a_polycrystal_in_km/s": 1.57, "Debye_mean_of_the_sound_speeds_in_km/s": 1.78, "highest_sound_speed_in_any_direction_in_km/s": 4.52, "lowest_sound_speed_in_any_direction_in_km/s": 1.3, "acoustic_impedance_of_a_polycrystal_in_MRayl": 47.7, "Debye_temperature_from_the_elastic_constants_in_K": 210, "least_lattice_thermal_conductivity_at_300_K_by_Cahill's_model_in_W/(m_K)": 0.61, "lattice_thermal_conductivity_at_300_K_by_Slack's_formula_in_W/(m_K)": null}, "structure": {"cell": {"a": 6.356}, "sites": [["Pd", "8c", 0.25, 0.25, 0.25], ["Hf", "4a", 0, 0, 0], ["Al", "4b", 0.5, 0.5, 0.5]], "relaxed_in": "revTPSS", "starting_structure": "a calculated one from the Materials Project"}, "notes_on_the_results": {"notes": ["Sound, from the elastic constants by VASP's revTPSS: in a polycrystal 4.41 km/s lengthwise and 1.57 in shear, from a bulk modulus of 175 GPa, a shear modulus of 26.8 GPa and a density of 10.82 g/cm³. Its acoustic impedance is 47.7 MRayl.", "The three waves' speeds in km/s are 4.29, 1.79 and 1.79 along a. Over all directions they range from 1.30 to 4.52.", "Debye temperature: 210 K, from a mean speed of 1.78 km/s, which is over the single crystal's directions and weights the slowest waves most.", "Cahill's model gives 0.61 W/(m K) at 300 K for the conductivity that its lattice would have as a glass, which is roughly the least that it could have.", "In revTPSS it is a metal, whose electrons carry and scatter heat, so Slack's estimate is left out.", "A strain moves atoms by up to 0.06 Å, so a constant may depend on the strain's size."]}, "run_times": {"this_calculation": ["The learned potential PET-OMat, finite-difference Hessian to precondition DFT's relaxation, 3 runs (4 atoms): 2 to 12 s each on 4 vCPUs (AMD EPYC), summing to 25 s.", "VASP, revTPSS relaxation in a fixed cell for the elastic constants, 3 runs (4 atoms, 17×17×17 k-mesh): from 72 s (1 step) to 24 min (4 steps) on 16 vCPUs (AMD EPYC), summing to 43 min.", "VASP, revTPSS single point for the elastic constants (4 atoms, 17×17×17 k-mesh): 3.1 min on 4 vCPUs (Intel Xeon).", "Together these used 12 vCPU-hours."]}}